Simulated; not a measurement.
{"material": "AlN with Mg on 2.08% of the cation sites and O on 2.08% of the anion sites, stress-free", "series": ["Wurtzites with 1 Mg on cation sites and 1 O on anion sites, in a cell of 48 formula units, stress-free: the host changes", "AlN with 1 X on cation sites and 1 O on anion sites, in a cell of 48 formula units, stress-free: the element X changes", "AlN with n Mg on cation sites and n O on anion sites, in a cell of 48 formula units, stress-free: the number n changes"], "method": "Plane-wave PAW DFT in our DFT code, with static nuclei, in a neutral periodic cell of 48 formula units, Al47MgN47O. Structures were searched with the learned potential PET-MAD, which also proposed the steps, and relaxed on r²SCAN+rVV10's forces at the k-point (¼, ¼, ¼). Values in r²SCAN, PBEsol and LDA are each relaxed again in that functional, on its own lattice, and HSE06's are single points on the r²SCAN+rVV10 structures. Energies, gaps and charges are taken on four k-points that include Γ, after a search for lower electronic states, which also tries spin in the main method, and in the others if the gap is narrow. A gap is between the last filled and the first empty level there, a defect's included. The smooth cutoff is centred at 570 eV, or 510 eV in HSE06. The cell's size and c/a are free, and it keeps its hexagonal or cubic shape. The cations are in one fixed quasi-random arrangement. Coordinations are Hoppe's effective ones, with their weighted bond lengths. PET-MAD tried each compensating vacancy or guest anion on each site in turn, separately in each stress-free phase. The layered structure is the wurtzite's own cell, relaxed with each column's mean buckling held at zero, so it needn't be a minimum. Rock salt and zinc blende have a quasi-random arrangement of their own. Two cells' levels are lined up by the mean electrostatic potential at their N atoms. There is no vibrational, surface or interface energy.", "known_errors": ["The checks against measurements give mean differences, for r²SCAN+rVV10 unless another method is named. Our marks were set beforehand. A value's is in brackets, and changes between compositions or stresses have to be within 50% of their size, with 80% going the right way.", "The lattice constant a, against AlScN and GaScN films: 0.8% off on 13 values (mark 1%); the changes are 31% off; 9 of 9 go the right way. This met our marks.", "The ratio c/a, against AlScN, AlBN, GaScN and ZnMgO films: 0.9% off on 20 values (mark 1.5%); the changes are 33% off; 12 of 12 go the right way. This met our marks.", "The HSE06 gap, against AlScN, AlBN, AlYN and ZnMgO films: 12% off on 13 values (mark 10%); the changes are 39% off; 7 of 8 go the right way. This missed our marks.", "The dopant's share past which rock salt is lower than wurtzite, against where it first appears in films: 33% off on 4 values (mark 25%). This missed our marks. It's 49% against 35 to 40% in AlScN, 37% against 58% in ZnMgO, and 19% against 30% in AlCrN.", "Other dopants weren't checked, nor the effects of vacancies or strain.", "VASP's r²SCAN+rVV10 differs by 1% on 7 energies (of 339 meV per formula unit on average).", "In undoped crystals, on 33 energies (of 350 meV per formula unit on average), the differences from the RPA are 3% for r²SCAN+rVV10, 5% for r²SCAN, 9% for PBEsol, 6% for LDA and 4% for HSE06.", "A doped cell's stress-free phases are searched twice, the second time harder. So a lower form may remain.", "Another quasi-random arrangement of the dopants changed 36 energies between phases by 5% on average, and 27 meV per formula unit at most."], "energy_over_the_wurtzite_phase_meV_per_formula_unit": {"layered hexagonal (held flat)": {"r²SCAN+rVV10": 206.0, "r²SCAN": 216.0, "PBEsol": 174.4, "LDA": 170.4, "HSE06": 204.9, "methods_agree_on_the_sign": "yes"}, "rock salt": {"r²SCAN+rVV10": 288.7, "r²SCAN": 330.0, "PBEsol": 199.3, "LDA": 183.8, "HSE06": 280.1, "methods_agree_on_the_sign": "yes"}, "zinc blende": {"r²SCAN+rVV10": 49.8, "r²SCAN": 50.1, "PBEsol": 46.2, "LDA": 46.8, "HSE06": 54.1, "methods_agree_on_the_sign": "yes"}}, "lowest_of_these": {"r²SCAN+rVV10": "wurtzite", "r²SCAN": "wurtzite", "PBEsol": "wurtzite", "LDA": "wurtzite", "HSE06": "wurtzite"}, "changes": {"from": "AlN, stress-free", "the layered hexagonal (held flat) phase's energy over the wurtzite phase's, in meV per formula unit": {"r²SCAN+rVV10": -11.4, "r²SCAN": -11.4, "PBEsol": -10.3, "LDA": -10.8, "HSE06": -11.0, "methods_agree_on_the_sign": "yes"}, "the rock salt phase's energy over the wurtzite phase's, in meV per formula unit": {"r²SCAN+rVV10": -12.2, "r²SCAN": -12.2, "PBEsol": -9.4, "LDA": -10.2, "HSE06": -10.3, "methods_agree_on_the_sign": "yes"}, "the zinc blende phase's energy over the wurtzite phase's, in meV per formula unit": {"r²SCAN+rVV10": 1.9, "r²SCAN": 1.8, "PBEsol": 1.7, "LDA": 1.7, "HSE06": 1.8, "methods_agree_on_the_sign": "too close to tell"}, "the wurtzite phase's gap, in eV": {"r²SCAN+rVV10": -0.18, "r²SCAN": -0.18, "PBEsol": -0.17, "LDA": -0.19, "HSE06": -0.17, "methods_agree_on_the_sign": "yes"}, "the wurtzite phase's last filled and first empty levels, in eV": {"HSE06": [0.04, -0.13]}}, "phases": {"wurtzite": {"search": "PET-MAD relaxed 91 starts, of which 91 kept this phase, and r²SCAN+rVV10 refined 4.", "r²SCAN+rVV10": {"a_A": 3.108, "c_A": 4.974, "c_over_a": 1.601, "mean_u": 0.382, "least_and_most_buckling_of_a_column_A": [0.51, 0.61], "volume_per_cation_site_A3": 20.8, "by_element": {"Al": {"coordination": 4.0, "bond_A": 1.888, "bader_charge_e": 2.5}, "Mg": {"coordination": 4.0, "bond_A": 2.02, "bader_charge_e": 1.7}, "N": {"coordination": 4.0, "bond_A": 1.889, "bader_charge_e": -2.5}, "O": {"coordination": 3.8, "bond_A": 1.922, "bader_charge_e": -1.79}}}, "r²SCAN": {"a_A": 3.111, "c_A": 4.981}, "PBEsol": {"a_A": 3.117, "c_A": 4.985}, "LDA": {"a_A": 3.092, "c_A": 4.946}, "gap_eV": {"r²SCAN+rVV10": 4.71, "r²SCAN": 4.72, "PBEsol": 3.94, "LDA": 4.23, "HSE06": 5.46}, "lowest_sites_found": [{"what": "O", "bonded_sites": ["Al", "Al", "Al", "Mg"], "nearest_dopant_A": 1.9}]}, "layered hexagonal (held flat)": {"r²SCAN+rVV10": {"a_A": 3.292, "c_A": 4.14, "c_over_a": 1.257, "mean_u": 0.5, "least_and_most_buckling_of_a_column_A": [0.0, 0.0], "volume_per_cation_site_A3": 19.43, "by_element": {"Al": {"coordination": 4.7, "bond_A": 1.944, "bader_charge_e": 2.53}, "Mg": {"coordination": 4.9, "bond_A": 2.053, "bader_charge_e": 1.71}, "N": {"coordination": 4.7, "bond_A": 1.945, "bader_charge_e": -2.53}, "O": {"coordination": 4.2, "bond_A": 1.961, "bader_charge_e": -1.79}}}, "r²SCAN": {"a_A": 3.296, "c_A": 4.146}, "PBEsol": {"a_A": 3.304, "c_A": 4.148}, "LDA": {"a_A": 3.279, "c_A": 4.108}, "gap_eV": {"r²SCAN+rVV10": 3.95, "r²SCAN": 3.97, "PBEsol": 3.26, "LDA": 3.54, "HSE06": 4.7}, "last_filled_and_first_empty_levels'_shifts_from_the_wurtzite_phase_eV": {"HSE06": [1.11, 0.35]}}, "rock salt": {"search": "PET-MAD relaxed 91 starts, of which 91 kept this phase, and r²SCAN+rVV10 refined 7.", "r²SCAN+rVV10": {"a_A": 4.039, "volume_per_cation_site_A3": 16.47, "by_element": {"Al": {"coordination": 6.0, "bond_A": 2.017, "bader_charge_e": 2.55}, "Mg": {"coordination": 6.0, "bond_A": 2.086, "bader_charge_e": 1.72}, "N": {"coordination": 6.0, "bond_A": 2.018, "bader_charge_e": -2.54}, "O": {"coordination": 5.9, "bond_A": 2.07, "bader_charge_e": -1.8}}}, "r²SCAN": {"a_A": 4.043}, "PBEsol": {"a_A": 4.05}, "LDA": {"a_A": 4.015}, "gap_eV": {"r²SCAN+rVV10": 5.42, "r²SCAN": 5.41, "PBEsol": 4.43, "LDA": 4.58, "HSE06": 6.01}, "last_filled_and_first_empty_levels'_shifts_from_the_wurtzite_phase_eV": {"HSE06": [0.82, 1.37]}, "lowest_sites_found": [{"what": "O", "bonded_sites": ["Al", "Al", "Al", "Al", "Al", "Mg"], "nearest_dopant_A": 2.0}]}, "zinc blende": {"search": "PET-MAD relaxed 91 starts, of which 91 kept this phase, and r²SCAN+rVV10 refined 2.", "r²SCAN+rVV10": {"a_A": 4.37, "volume_per_cation_site_A3": 20.86, "by_element": {"Al": {"coordination": 4.0, "bond_A": 1.889, "bader_charge_e": 2.49}, "Mg": {"coordination": 4.0, "bond_A": 2.017, "bader_charge_e": 1.69}, "N": {"coordination": 4.0, "bond_A": 1.89, "bader_charge_e": -2.49}, "O": {"coordination": 3.8, "bond_A": 1.926, "bader_charge_e": -1.78}}}, "r²SCAN": {"a_A": 4.375}, "PBEsol": {"a_A": 4.381}, "LDA": {"a_A": 4.347}, "gap_eV": {"r²SCAN+rVV10": 3.66, "r²SCAN": 3.7, "PBEsol": 2.97, "LDA": 3.02, "HSE06": 4.33}, "last_filled_and_first_empty_levels'_shifts_from_the_wurtzite_phase_eV": {"HSE06": [-0.04, -1.17]}, "lowest_sites_found": [{"what": "O", "bonded_sites": ["Al", "Al", "Al", "Mg"], "nearest_dopant_A": 1.9}]}}, "r²SCAN+rVV10_structure_of_the_wurtzite_phase": {"cell_A": [[9.323, 0.0, 0.0], [0.0, 10.765, 0.0], [0.0, 0.0, 9.948]], "fractional_positions": {"Al": "0.9991 0.0003 0.0008; 0.1666 0.2505 0.9998; 0.0004 0.1676 0.2498; 0.1664 0.4169 0.2502; 0.9956 0.0013 0.5009; 0.1682 0.2524 0.5000; 0.0009 0.1668 0.7497; 0.1668 0.4171 0.7500; 0.9999 0.4998 0.9998; 0.1665 0.7490 0.0009; 0.9987 0.6660 0.2499; 0.1654 0.9160 0.2432; 0.9990 0.5000 0.5004; 0.1650 0.7455 0.5007; 0.9995 0.6670 0.7502; 0.1679 0.9173 0.7545; 0.3341 0.0004 0.9999; 0.5005 0.2505 0.9998; 0.3334 0.1692 0.2506; 0.5004 0.4166 0.2501; 0.4990 0.2513 0.4994; 0.3334 0.1660 0.7511; 0.5000 0.4167 0.7497; 0.3334 0.5000 0.9999; 0.5004 0.7496 0.9998; 0.3343 0.6663 0.2499; 0.5022 0.9154 0.2505; 0.3336 0.5004 0.4997; 0.5026 0.7498 0.5001; 0.3338 0.6672 0.7497; 0.4992 0.9169 0.7512; 0.6670 0.0004 0.9998; 0.8333 0.2497 0.9998; 0.6665 0.1667 0.2501; 0.8332 0.4163 0.2497; 0.6663 0.9989 0.4996; 0.8334 0.2494 0.4999; 0.6664 0.1666 0.7493; 0.8335 0.4163 0.7501; 0.6669 0.4998 0.9998; 0.8331 0.7501 0.9999; 0.6665 0.6661 0.2501; 0.8322 0.9166 0.2502; 0.6676 0.4993 0.5003; 0.8322 0.7498 0.5003; 0.6667 0.6663 0.7501; 0.8332 0.9166 0.7500", "Mg": "0.3360 0.0014 0.4987", "N": "0.9996 0.0002 0.1924; 0.1655 0.2509 0.1898; 0.0018 0.1655 0.4410; 0.1653 0.4194 0.4410; 0.0018 0.9990 0.6897; 0.1667 0.2507 0.6914; 0.0001 0.1662 0.9406; 0.1666 0.4172 0.9407; 0.9996 0.5002 0.1906; 0.1663 0.7493 0.1926; 0.9989 0.6669 0.4408; 0.9998 0.5006 0.6911; 0.1662 0.7516 0.6896; 0.0000 0.6667 0.9410; 0.1654 0.9159 0.9453; 0.3327 0.9997 0.1943; 0.5011 0.2506 0.1899; 0.3324 0.1779 0.4368; 0.5010 0.4187 0.4408; 0.3321 0.9993 0.7024; 0.4999 0.2502 0.6910; 0.3335 0.1677 0.9430; 0.5000 0.4172 0.9405; 0.3333 0.5000 0.1910; 0.5001 0.7486 0.1898; 0.3327 0.6686 0.4409; 0.5106 0.9102 0.4368; 0.3332 0.5007 0.6905; 0.5005 0.7497 0.6914; 0.3327 0.6668 0.9407; 0.5010 0.9162 0.9430; 0.6675 0.0006 0.1899; 0.8336 0.2498 0.1908; 0.6669 0.1665 0.4411; 0.8339 0.4157 0.4407; 0.6670 0.9998 0.6911; 0.8340 0.2496 0.6906; 0.6669 0.1668 0.9402; 0.8336 0.4163 0.9408; 0.6671 0.4998 0.1905; 0.8331 0.7502 0.1909; 0.6682 0.6646 0.4409; 0.8352 0.9163 0.4410; 0.6672 0.4997 0.6911; 0.8333 0.7501 0.6910; 0.6671 0.6664 0.9408; 0.8338 0.9167 0.9407", "O": "0.1534 0.9097 0.4348"}}, "run_times": ["one phase's search with PET-MAD, and its r²SCAN+rVV10 relaxations in our DFT code, 6 runs (96 atoms): 206 to 455 s each on 8 vCPUs (AMD EPYC, Intel Xeon).", "one route's r²SCAN+rVV10 relaxations and elastic bands in our DFT code, with starts and steps from PET-MAD (96 atoms): 682 s on 8 vCPUs (Intel Xeon).", "r²SCAN+rVV10 single points in our DFT code, with a search for lower electronic states and Bader charges (96 atoms): 793 s on 8 vCPUs (Intel Xeon).", "the phases, bands and saddle relaxed again in r²SCAN, in our DFT code, with steps from PET-MAD (96 atoms): 468 s on 8 vCPUs (Intel Xeon).", "r²SCAN single points in our DFT code, with a search for lower electronic states (96 atoms): 219 s on 8 vCPUs (Intel Xeon).", "the phases, bands and saddle relaxed again in PBEsol, in our DFT code, with steps from PET-MAD (96 atoms): 295 s on 8 vCPUs (Intel Xeon).", "PBEsol single points in our DFT code, with a search for lower electronic states (96 atoms): 197 s on 8 vCPUs (Intel Xeon).", "the phases, bands and saddle relaxed again in LDA, in our DFT code, with steps from PET-MAD (96 atoms): 349 s on 8 vCPUs (Intel Xeon).", "LDA single points in our DFT code, with a search for lower electronic states (96 atoms): 174 s on 8 vCPUs (Intel Xeon).", "HSE06 single points in our DFT code, with a search for lower electronic states (96 atoms): 721 s on 16 vCPUs (AMD EPYC)."]}